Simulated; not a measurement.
{"formula": "AgCoTe4", "space_group": "C2/m", "property": "relaxed structure and formation energy", "method": {"name": "r²SCAN+rVV10", "program": "dft"}, "notes": ["A learned potential took the relaxation's first steps, and DFT finished it. No distortion of lower symmetry was looked for, except any that an order of spins or orbitals brings, so the crystal may be unstable against one.", "The values with spin–orbit coupling rest on a further run, with no atom moved. All the others leave it out.", "The hull is built from a list of measured and predicted phases of these elements, in the same method. Most of those were relaxed by a learned potential and then loosely by DFT, which in a few left the potential's cell as it was.", "In our tests the cohesive energies of 22 transition metals missed by 0.4 eV per atom on average, and a compound carries its elements' errors in proportion.", "The states at the Fermi level are averaged over about 0.1 eV.", "A label such as Te1 counts that element's sites, in the structure's order.", "Our list of phases has no other structure of this formula, so none was compared."], "values": {"formation_energy_eV_per_atom": -0.076, "energy_above_hull_meV_per_atom": 40, "cohesive_energy_eV_per_atom": 3.11, "band_gap_eV": 0.0, "states_at_fermi_level_per_eV_per_atom": 0.31, "unenhanced_sommerfeld_coefficient_mJ_per_K2_per_mol_of_atoms": 0.73, "density_g_per_cm3": 7.53, "volume_Å3_per_atom": 24.91, "magnetic_order": "none", "formation_energy_with_spin_orbit_eV_per_atom": -0.072, "band_gap_with_spin_orbit_eV": 0.0, "states_at_fermi_level_with_spin_orbit_per_eV_per_atom": 0.32, "dimensions_of_bonding": 3, "is_polar": false, "nearest_neighbours_Å": {"Co–Te": 2.51, "Ag–Te": 2.75}, "neighbours": {"Ag": "6 Te (2 at 2.75 and 4 at 2.96 Å) [AgTe₆ octahedron, angles 74 to 106°]", "Co": "6 Te (2 at 2.51 and 4 at 2.60 Å) [CoTe₆ octahedron, angles 82 to 98°]", "Te1": "2 Co at 2.60 Å and 1 Ag at 2.75 Å", "Te2": "1 Co at 2.51 Å, 2 Ag at 2.96 Å and 2 Te at 3.00 Å"}, "shortest_distances_of_other_pairs_Å": {"Ag–Ag": 3.92, "Co–Co": 3.92}, "lowest_mixture_of_other_formulas": [{"formula": "CoTe2", "space_group": "Pnnm", "share_of_atoms": 0.5, "formation_energy_eV_per_atom": -0.192, "structure_is_from": "the Materials Project"}, {"formula": "Ag2Te", "space_group": "P2_1/c", "share_of_atoms": 0.25, "formation_energy_eV_per_atom": -0.081, "structure_is_from": "the Materials Project"}, {"formula": "Te", "share_of_atoms": 0.25}], "energy_above_that_mixture_meV_per_atom": 40}, "structure": {"cell": {"a": 12.588, "b": 3.915, "c": 7.344, "beta": 124.35}, "sites": [["Ag", "2a", 0, 0, 0], ["Co", "2d", 0, 0.5, 0.5], ["Te", "4i", 0.1168, 0, 0.777], ["Te", "4i", 0.3569, 0, 0.6367]], "relaxed_in": "r²SCAN+rVV10", "before_relaxation": {"source": "a calculated one from the Alexandria database", "space_group": "C2/m", "cell": {"a": 12.706, "b": 3.956, "c": 7.478, "beta": 124.62}, "sites": [["Ag", "2a", 0, 0, 0], ["Co", "2d", 0, 0.5, 0.5], ["Te", "4i", 0.1152, 0, 0.7735], ["Te", "4i", 0.3575, 0, 0.6331]]}}, "notes_on_the_results": {"notes": ["Through its 6 Te, Ag shares edges with 2 Ag and 4 Co. Through its 6 Te, Co shares edges with 4 Ag and 2 Co.", "The formation energy is relative to fcc Ag, ferromagnetic fcc Co (lower in r²SCAN+rVV10 than its usual form) and trigonal Te.", "No lower state came from starting with parallel or opposed spins."], "on_the_method": {"known_error": "On compounds with a large volume per atom in our tests, it missed measured formation enthalpies by 0.06 eV per atom and volumes by 1.7% on average. Its competing phases and elements may have used any of our builds. Put on one zero, their energies agreed within 0.13 meV per atom in nine of ten, but about one magnetic run in fifty ended in another state."}}, "run_times": {"relaxation_and_ground_state": ["The learned potential PET-OMat, first guess at the structure, which DFT may not use (6 atoms): 11 s on 4 vCPUs (AMD EPYC).", "r²SCAN+rVV10 single point, 5 runs (6 atoms): from 11 s (225 k-points, light settings) to 13 s (240 k-points, light settings) on 4 vCPUs (AMD EPYC), summing to 61 s.", "r²SCAN+rVV10 single point, 15 runs: from 7 s (6 atoms, 225 k-points, spin-polarised, light settings) to 27 s (12 atoms, 120 k-points, spin-polarised, light settings) on 16 vCPUs (AMD EPYC), summing to 3.6 min.", "r²SCAN+rVV10 relaxation, 3 runs: from 15 s (6 atoms, 240 k-points, 7 steps) to 49 s (12 atoms, 135 k-points, spin-polarised, 9 steps) on 16 vCPUs (AMD EPYC), summing to 1.8 min.", "r²SCAN+rVV10 single point with band energies (6 atoms, 288 k-points, bands at 432 k-points): 19 s on 16 vCPUs (AMD EPYC).", "r²SCAN+rVV10 single point with density of states (6 atoms, 135 k-points, 1,080-point k-mesh for the density of states): 10 s on 16 vCPUs (AMD EPYC).", "r²SCAN+rVV10+SOC single point with density of states (6 atoms, 135 k-points, 1,080-point k-mesh for the density of states): 30 s on 16 vCPUs (AMD EPYC).", "Together these used 1.8 vCPU-hours."]}}